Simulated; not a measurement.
{"step": "Ni(CH2CHCH2)2* + H* → Ni(CH2CHCH2)* + CH3CHCH2*", "face": "NiSi(010)", "about": "Part of a network of reactions for the thermal atomic layer deposition of NiSi on itself. The slab was cut from the crystal at rev-vdW-DF2's lattice (a = 5.156, b = 3.364, c = 5.600 Å), and is 6.7 Å thick, with its lowest 40% of atoms held and Ni and Si outermost. In rev-vdW-DF2 its surface energy is 16% above that of the lowest face that was tried, (111), at chemical potentials midway between those of the film's equilibria with its two neighbouring solids. In rev-vdW-DF2's tests of this slab with Cl, CO and an adatom, a finer k-mesh than the energies' moved an energy of adsorption by up to 0.01 eV (0.9%), a wider cell (where the site was the same) by 0.05 eV (3.9%), and more held layers by 0.03 eV (2.3%), where the percentages are of those energies' mean size. Large adsorbates in the wide cell also shift the top atoms sideways, by up to 0.5 Å, which those tests don't cover. ", "method": "Plane-wave PAW DFT in our DFT code. rev-vdW-DF2 made the structures and vibrations, from starts that learned potentials proposed, and r²SCAN+rVV10, optB88-vdW and RPBE are single points on those structures. optB88-vdW is close kin to rev-vdW-DF2, so their agreement shows little, and RPBE has no dispersion, so it binds large fragments too weakly. A star marks what is adsorbed. Each fragment is alone in its cell on a clean face, where a film that grows is crowded and rough. Energies are electronic, with no zero-point energy unless they say so. The slab is Ni40Si40, with its lowest 32 atoms held, in a cell of 1.16 nm² by 25 Å, with a dipole correction. Its k-mesh is 2×2 shifted for structures and 3×3 shifted for energies, which are extrapolated from a Gaussian smearing of 0.2 eV. Each energy had a search for lower electronic states. rev-vdW-DF2's also tested for a magnet, and the other methods have spin only where it found one. Wavenumbers are with the slab held still, so by the reduced mass the stretch of a bond to one of its atoms is too low, by up to about half where that atom is much the lighter. Reactants and products are each at their lowest found, and apart, from runs that aren't among those timed here. For a metal complex that any cycle doses, a whole silane, H2, O2, O3 and N2O, that is only among the forms in which it lands from the gas. Atoms count as bonded within 1.22 times the sum of their covalent radii plus 0.1 Å, and hollows of different stacking aren't told apart.", "search": "The learned potential PET-MAD began 64 scans, and refined the lowest. Another learned potential climbed from 32 copies of the lowest tops. DFT tried 1 of the lowest paths, and a lower one may exist. Moves between sites and conformers are taken to be faster than the step. One calculator jumped between all these structures, which is the likely cause of any warning on its trajectory's energy.", "known_errors": ["Against 15 barriers of small molecules on Ru, Rh, Ir and NiAl, derived from measurements (three are those of functionals that match molecular beams, one of them RPBE), the mean absolute error was 0.41 eV (46% of the mean size) in rev-vdW-DF2, 0.50 (55%) in r²SCAN+rVV10, 0.35 (39%) in optB88-vdW and 0.16 (18%) in RPBE. On average rev-vdW-DF2 put the 7 from the gas 0.56 eV (77%) too low, the 5 splittings on the surface 0.29 eV (31%) too low and the 3 recombinations 0.28 eV (22%) too high. In rev-vdW-DF2, 29 differences between them of over 0.2 eV (0.87 on average) were 58% off, and 86% had the right sign. So rev-vdW-DF2 missed our pass mark (0.2 eV and 25%, with differences under 50% off and 85% right in sign). RPBE met it. Trends between faces are barely tested. No measured case had a halogen, a precursor or a large ligand, or was on Mo or a silicide.", "In all 26 whole reactions that were checked against tabulated enthalpies (of metal halides, carbonyls and RuO₄), all four methods put the way from the gaseous precursor to the film too far uphill, by a mean 1.6 to 1.9 eV a molecule (47% to 57% of the mean size). Their spread doesn't show this error, and how it's shared among the steps is unknown.", "A random 162 steps were searched again on PET-MAD alone, about three times as hard and from another seed. In rev-vdW-DF2 its top was over 0.1 eV lower (about 14% of a typical barrier) in 24, and that much higher in 11. Only 10 of the lower ones were converged saddles that lead to the products, and those were at most 0.5 eV lower.", "As a test of the program alone, VASP made r²SCAN+rVV10 single points on the same structures for 1099 steps of smaller fragments without spin. Its barriers differed from our DFT code's by a mean 0.004 eV (0.6% of their mean size), and by at most 0.03."], "outcome": "On the lowest proposed path DFT couldn't converge this step's saddle, so the barrier is only an estimate, which may be too high or too low. The top is no stationary point: DFT relaxed it with its reacting coordinates held where PET-MAD's path was highest, and with springs on any other bond within the adsorbate that was about to part. ", "reaction_energy_eV": {"rev-vdW-DF2": -1.32, "r²SCAN+rVV10": -1.31, "optB88-vdW": -1.31, "RPBE": -1.57, "range": "0.26 eV, 19% of their mean size (0.01 eV without RPBE)", "signs": "agree"}, "in_rev-vdW-DF2": {"apart": {"Ni(CH2CHCH2)2*": "Ni to 2 Ni and 2 Si; C to 1 Si (×3)", "H*": "H to 1 Si", "Ni(CH2CHCH2)*": "Ni to 3 Ni and 3 Si; C to 1 Si", "CH3CHCH2*": "C to 1 Si (×2)"}, "at_the_top": {"bonds_to_the_slab_Å": {"Ni1–Si(s)": [2.21, 2.26, 2.36, 2.71], "Ni1–Ni(s)": [2.36, 2.53, 2.62, 2.63], "C2–Si(s)": [2.01], "C10–Ni(s)": [2.25], "C15–Si(s)": [1.94], "H18–Ni(s)": [1.61]}, "own_bonds_Å": {"C2–C5": 1.52, "C5–C7": 1.34, "Ni1–C10": 2.02, "Ni1–C13": 2.11, "C10–C13": 1.43, "C13–C15": 1.51}, "bader_charge_e": -1.61, "bader_charges_e": {"Ni1": -0.21, "C2": -0.57, "C5": -0.06, "C7": -0.06, "C10": -0.21, "C13": -0.1, "C15": -0.61}, "work_function_eV": {"clean": 5.01, "with_it": 4.35}, "d_band_centre_of_the_bonded_atoms_when_clean_eV": -1.97, "largest_move_of_a_slab_atom_Å": 0.68, "wavenumbers_cm-1": "274i 22 79 129 143 173 183 191 202 239 253 267 329 367 412 436 466 502 573 621 696 702 772 831 836 881 884 964 977 992 1014 1046 1065 1123 1152 1205 1258 1292 1318 1374 1388 1405 1471 1610 2597 2883 2912 2971 2982 2986 3023 3032 3071 3121"}}, "run_times": ["a search for a fragment's poses with the learned potential PET-MAD (97 atoms): 1,145 s on 16 vCPUs (AMD EPYC).", "a search for a step's saddles with the learned potential PET-MAD (98 atoms): 5,758 s on 16 vCPUs (Intel Xeon).", "rev-vdW-DF2 search for a saddle and its ends in our DFT code, with the learned potential PET-MAD choosing the steps (98 atoms): 10,039 s on 16 vCPUs (Intel Xeon).", "rev-vdW-DF2 relaxation of a slab in our DFT code (80 atoms): 40 s on 16 vCPUs (Intel Xeon).", "rev-vdW-DF2 single point on a slab in our DFT code, with a search for lower electronic states, 3 runs (80 to 98 atoms): 38 to 545 s each on 16 vCPUs (AMD EPYC, Intel Xeon).", "r²SCAN+rVV10 single point on a slab in our DFT code, with a search for lower electronic states, 2 runs (80 to 98 atoms): 332 to 477 s each on 16 vCPUs (Intel Xeon).", "optB88-vdW single point on a slab in our DFT code, with a search for lower electronic states, 2 runs (80 to 98 atoms): 35 to 150 s each on 16 vCPUs (AMD EPYC, Intel Xeon).", "RPBE single point on a slab in our DFT code, with a search for lower electronic states, 2 runs (80 to 98 atoms): 28 to 52 s each on 16 vCPUs (AMD EPYC).", "searches for saddles and their ends with a learned potential, and not DFT (98 atoms): 24 s on one shared H100.", "rev-vdW-DF2 force constants of an adsorbate by finite differences in our DFT code, 3 runs (98 atoms): 475 to 888 s each on 16 vCPUs (AMD EPYC, Intel Xeon)."]}